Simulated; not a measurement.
{"formula": "YAu", "space_group": "Pm-3m", "property": "optical response and colour of a metal", "method": {"name": "r²SCAN", "program": "dft", "known_error": "In our tests on 21 metals, its reflectance near 633 nm missed the measured one by 4 percentage points in the median, but by 19 to 28 in copper, TiN and AuAl₂, and in an earlier test by 38 in VN."}, "notes": ["The spectrum is that of independent particles, without local fields or spin–orbit coupling. The free electrons' damping isn't calculated, but taken as 0.1 eV. The transitions between bands are smeared by 0.1 eV, and their lifetimes, which would smooth peaks and dips, are left out.", "A reflectance is a flat surface's at normal incidence, and the colour is that of its mirror reflection in daylight. They and ε are means over polarisations. The film is free-standing and has that mean ε, and the sunlight is AM1.5G. The sphere is far smaller than the wavelength, and a value for a range is a mean over photon energy. The dip is the lowest clear local minimum from 390 to 750 nm, and its place is only rough.", "r²SCAN puts the filled d bands of Au too high, so any transitions from them begin too low, in a true metal by some tenths of an eV.", "The lowest plasmon is taken as the first energy at which ε₁ rises through zero with an ε₂ under 2, or under 5 if that zero is sharp. The strongest peak of energy loss can lie far higher. Over 8 eV ε₁ often grazes zero, so the plasmon can be many eV wide, and another zero could have counted. Its energy hasn't been tested against measurement.", "The remaining notes are on the crystal's structure and ground state.", "A real form can lie above another if it is made at high pressure or temperature. DFT can also misrank two forms, as r²SCAN puts rutile above anatase, and hcp Co above bcc."], "structure": {"cell": {"a": 3.585}, "sites": [["Y", "1a", 0, 0, 0], ["Au", "1b", 0.5, 0.5, 0.5]], "relaxed_in": "r²SCAN", "starting_structure": "a measured one from the Crystallography Open Database"}, "values": {"unscreened_plasma_energy_of_free_electrons_eV": 5.55, "lowest_plasmon_eV": 11.09, "interband_onset_eV": null, "reflectance_percent": {"450 nm": 30, "550 nm": 38, "633 nm": 48, "650 nm": 52}, "permittivity_at_633_nm": {"ε1": -3.1, "ε2": 6.0}, "dip_in_reflectance": {"wavelength_nm": 430, "reflectance_percent": 29}, "interband_ε2": {"0.5 eV": 48, "0.75 eV": 46, "1 eV": 29, "1.25 eV": 10, "1.5 eV": 5.4, "2 eV": 5.7, "3 eV": 6.5, "5 eV": 6.9}, "plasmonic_quality_−ε1/ε2_at_633_nm": 0.52, "colour_CIELAB": {"L*": 69, "a*": 5, "b*": 11, "C*": 13}, "sunlight_absorbed_by_an_opaque_piece_percent": 38, "daylight_through_a_10_nm_film_percent": 53, "absorption_of_a_small_sphere_in_water_um2_per_um3": {"400 to 700 nm": 30, "700 to 1350 nm": 6.5}, "mean_interband_ε2_from_800_to_2500_nm": 27}, "ground_state": {"method": "r²SCAN", "program": "dft", "energy_above_hull_meV_per_atom": 41, "magnetic_order": "none"}, "notes_on_the_results": {"notes": ["The mean ε₁ first rises through zero at 2.41 eV, but with an ε₂ of 6.5 that is too damped to count as a plasmon. The lowest zero that is sharp, or has little loss, is the plasmon at 11.09 eV.", "Up to 8 eV, the mean ε₂ of the transitions between bands has local peaks of 48 at 0.6 eV, 8.7 at 3.7 eV and 8.1 at 5.7 eV. It is already over 1 at 0.3 eV, the lowest energy that is looked at, so no onset is given. A clear window, in which it stays under 1 just above the plasmon, is looked for only where the plasmon lies under 5 eV.", "Between 0.5 and 5 eV, a small sphere of it in water absorbs with its most prominent peak at 1.91 eV, where its cross-section for each volume is 35 μm² per μm³ and ε is −3.7 + 5.8i. By 5 eV that cross-section has risen further, to 55. The sphere's plasmon needs ε₁ near −3.5 and a small ε₂.", "The remaining notes are on the crystal's structure and ground state.", "The crystal lies 41 meV per atom above another structure of this formula, one from the Materials Project in space group Cmcm."]}, "run_times": {"this_property": ["r²SCAN single point with independent-particle optics (2 atoms, 1,372 k-points, 19 empty bands): 27 s on 4 vCPUs (AMD EPYC)."]}}